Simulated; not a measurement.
{"formula": "MgCd4Te5", "space_group": "R3m", "property": "Raman spectrum", "method": {"name": "harmonic modes at Γ, from force constants by displacements in r²SCAN+rVV10, and Born charges and Raman tensors by perturbation theory in r²SCAN, with Placzek's formula for a powder's areas at 532 nm and 300 K, off resonance", "program": "The DFT code, with our own scripts for the modes, their symmetries and their areas", "known_error": "In our tests on 40 insulators, half of 110 measured Raman lines were met within 1.4%, and nine in ten within 7%; the line of largest area was the one that is measured strongest in 8 of 10 crystals (whose spectra we took from memory), and no efficiency was set against a measured one."}, "notes": ["Strongest means of largest area. Widths aren't calculated, and a narrow line may stand taller.", "Only a few kinds of bond are examined in naming a mode's motion, so it may also stretch others.", "Stability away from Γ wasn't calculated.", "The values leave out spin–orbit coupling.", "The remaining notes are on the crystal's structure and ground state.", "The gap in r²SCAN+rVV10 is typically 20 to 30% too narrow, by our tests.", "With spin–orbit coupling a gap in r²SCAN+rVV10 is usually too narrow, so it needn't be nearer the real one than the gap without."], "caution": "Some of these results are doubtful; see the notes after them.", "values": {"lines_allowed_by_symmetry": 18, "strongest_line_cm-1": 57, "strongest_line_percent_of_area": 25, "strongest_line_efficiency_1e-9_per_cm_per_sr": 87, "total_efficiency_1e-9_per_cm_per_sr": 350, "lines": [{"frequency_cm-1": 21, "symmetry": "E", "area_percent_of_strongest": null, "kinetic_energy_and_motion": "Te 50%, Cd 50%"}, {"frequency_cm-1": 22, "symmetry": "E", "area_percent_of_strongest": null, "kinetic_energy_and_motion": "Te 55%, Cd 43%"}, {"frequency_cm-1": 27, "symmetry": "E", "area_percent_of_strongest": null, "kinetic_energy_and_motion": "Cd 53%, Te 47%"}, {"frequency_cm-1": 32, "symmetry": "E", "area_percent_of_strongest": null, "kinetic_energy_and_motion": "Te 73%, Cd 16%"}, {"frequency_cm-1": 57, "symmetry": "A1", "area_percent_of_strongest": 100, "kinetic_energy_and_motion": "Te 52%, Cd 48%"}, {"frequency_cm-1": 63, "symmetry": "A1", "area_percent_of_strongest": 7, "kinetic_energy_and_motion": "Te 60%, Cd 36%"}, {"frequency_cm-1": 99, "symmetry": "A1", "area_percent_of_strongest": 39, "kinetic_energy_and_motion": "Cd 55%, Te 44%"}, {"frequency_cm-1": 109, "symmetry": "A1", "area_percent_of_strongest": 25, "kinetic_energy_and_motion": "Te 71%, Cd 26%"}, {"frequency_cm-1": 140, "symmetry": "E", "area_percent_of_strongest": 25, "kinetic_energy_and_motion": "Cd 51%, Te 49%; stretches Cd–Te"}, {"frequency_cm-1": 141, "symmetry": "E", "area_percent_of_strongest": 71, "kinetic_energy_and_motion": "Cd 52%, Te 48%; stretches Cd–Te"}, {"frequency_cm-1": 143, "symmetry": "E", "area_percent_of_strongest": 11, "kinetic_energy_and_motion": "Te 51%, Cd 49%; stretches Cd–Te"}, {"frequency_cm-1": 143, "symmetry": "A1", "area_percent_of_strongest": 19, "kinetic_energy_and_motion": "Te 51%, Cd 49%; stretches Cd–Te"}, {"frequency_cm-1": 144, "symmetry": "E", "area_percent_of_strongest": 3, "kinetic_energy_and_motion": "Te 53%, Cd 47%; stretches Cd–Te"}, {"frequency_cm-1": 149, "symmetry": "A1", "area_percent_of_strongest": 33, "kinetic_energy_and_motion": "Te 56%, Cd 44%; stretches Cd–Te"}, {"frequency_cm-1": 155, "symmetry": "A1", "area_percent_of_strongest": 21, "kinetic_energy_and_motion": "Te 50%, Cd 50%; stretches Cd–Te"}, {"frequency_cm-1": 162, "symmetry": "A1", "area_percent_of_strongest": 14, "kinetic_energy_and_motion": "Cd 51%, Te 49%; stretches Cd–Te"}, {"frequency_cm-1": 241, "symmetry": "E", "area_percent_of_strongest": 6, "kinetic_energy_and_motion": "Mg 84%, Te 16%; stretches Mg–Te"}, {"frequency_cm-1": 267, "symmetry": "A1", "area_percent_of_strongest": 27, "kinetic_energy_and_motion": "Mg 89%; stretches Mg–Te"}], "optical_modes_by_where_symmetry_allows_them": {"Raman and infrared": "9A1 + 9E"}, "mean_electronic_permittivity": 6.89}, "structure": {"cell": {"a": 4.601, "c": 56.287}, "sites": [["Mg", "3a", 0, 0, 0], ["Cd", "3a", 0, 0, 0.1998], ["Cd", "3a", 0, 0, 0.3991], ["Cd", "3a", 0, 0, 0.6001], ["Cd", "3a", 0, 0, 0.7995], ["Te", "3a", 0, 0, 0.1496], ["Te", "3a", 0, 0, 0.3488], ["Te", "3a", 0, 0, 0.5499], ["Te", "3a", 0, 0, 0.7493], ["Te", "3a", 0, 0, 0.9504]], "relaxed_in": "r²SCAN+rVV10", "starting_structure": "a calculated one from the Alexandria database"}, "ground_state": {"method": "r²SCAN+rVV10", "program": "dft", "energy_above_hull_meV_per_atom": 1, "magnetic_order": "none"}, "notes_on_the_results": {"notes": ["Its lines under 50 cm⁻¹ aren't counted among the strongest, in the shares or in the efficiencies. They lie close to the laser's own line, and their areas go nearly as the inverse square of an unsure frequency. As calculated, and in percent of the strongest line above 50 cm⁻¹, those areas are 133 at 21, 6 at 22, 30 at 27 and 402 at 32 cm⁻¹.", "The line at 141 cm⁻¹ is 71% as strong as the strongest, so the calculation's error could make them change places.", "In the vibration at 57 cm⁻¹, with the largest move of an atom taken as 0.1 Å, the first-order changes of length include +0.03 to +0.04 Å for Mg–Te (2.79 to 2.80 Å long) and −0.04 to +0.02 Å for Cd–Te (2.82 to 2.83 Å long).", "For the three strongest lines above 50 cm⁻¹, the sites with at least 15% of the kinetic energy are: Te3 (19%), Cd2 (18%) and Cd3 (18%) in the A1 line at 57 cm⁻¹; Cd2 (29%), Te4 (28%), Cd4 (19%) and Te1 (17%) in the E line at 141 cm⁻¹; Cd4 (23%), Cd1 (20%) and Te4 (17%) in the A1 line at 99 cm⁻¹. An element's sites are numbered in the structure's order.", "With a least direct gap of only 1.40 eV in r²SCAN+rVV10, the Raman strengths are rough, and in our test a gap of 1.2 eV gave ZnO the wrong strongest line. They grow fast as a gap narrows, so any error in the gap shows in them, and a laser of 2.33 eV that is near the real gap, or above it, gives other strengths, by resonance.", "Polar modes are given at their transverse frequencies, with only the Raman area that is scattered within about 15 cm⁻¹ of those. Their longitudinal and oblique waves scatter at other frequencies, up to 277 cm⁻¹, and are left out of the lines, the total and the shares."]}, "run_times": {"this_property": ["r²SCAN+rVV10 finite-difference Γ-point phonons with their ground state (10 atoms, 100 k-points): 2.9 min on 16 vCPUs (AMD EPYC).", "r²SCAN DFPT permittivity and Born charges with their ground state (10 atoms, 100 k-points, further k-points of its own for the field's response): 88 s on 16 vCPUs (AMD EPYC).", "r²SCAN DFPT Raman tensors and χ⁽²⁾ with their ground state (10 atoms, 25 k-points, 675-point k-mesh for the density and further k-points of its own for the field's response): 23 min on 16 vCPUs (AMD EPYC).", "Together these used 7.3 vCPU-hours."]}}